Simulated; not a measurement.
{"material": "amorphous Si₁₉Te₈₁", "nominal_atomic_percent": {"Si": 19.0, "Te": 81.0}, "how_its_cells_were_made": "A learned potential (a NEP) cooled 6 melts of about 100 atoms (starting temperature 1200 K) at 0.7 K/ps, under 0.3 GPa, and another, PET-MAD, annealed them. VASP, in r²SCAN+rVV10 without spin, then relaxed each glass's atoms and volume at 0 K. The melts were cooled under a load, which was chosen to bring six trial glasses near their measured densities. So fast a quench leaves more disorder than a real glass has, and the composition may really crystallise or unmix.", "cell": "Number 4 of 6. One cell's values scatter about the glass's.", "atoms_in_the_cell": {"Si": 19, "Te": 81}, "structure": {"method": "A learned potential's quench, last relaxed in r²SCAN+rVV10 by our DFT code.", "cubic_cell_side_angstrom": 15.469, "positions_angstrom": {"Si": [[4.75, 7.52, 0.14], [9.72, 9.05, 10.42], [14.76, 3.22, 1.5], [10.63, 10.59, 8.9], [3.53, 7.67, 7.21], [13.17, 5.58, 3.11], [0.72, 4.42, 8.92], [5.41, 4.57, 13.61], [3.28, 12.67, 11.1], [4.61, 15.24, 3.75], [2.24, 10.14, 15.18], [11.0, 9.25, 12.35], [14.37, 11.35, 0.58], [15.46, 2.84, 14.74], [11.73, 13.23, 0.45], [13.37, 4.41, 11.76], [6.77, 1.36, 5.45], [11.91, 14.9, 6.59], [5.68, 8.82, 4.31]], "Te": [[4.83, 10.92, 3.14], [2.35, 14.25, 4.24], [11.06, 5.41, 12.02], [3.53, 13.76, 13.36], [12.99, 11.19, 9.69], [10.12, 15.2, 11.56], [6.11, 2.34, 7.67], [2.16, 0.48, 12.21], [5.39, 3.25, 11.49], [6.31, 9.5, 0.52], [0.56, 9.0, 4.95], [0.43, 1.21, 2.45], [13.68, 4.31, 9.24], [1.62, 4.64, 13.99], [3.86, 7.07, 4.78], [5.75, 5.57, 1.49], [1.76, 2.1, 8.98], [13.43, 12.76, 14.12], [4.14, 3.47, 0.01], [4.52, 9.98, 7.65], [14.31, 8.94, 15.41], [10.43, 6.96, 9.02], [5.87, 15.33, 11.06], [10.59, 8.98, 6.94], [4.97, 2.27, 3.93], [12.01, 7.61, 2.17], [4.55, 14.52, 1.36], [9.37, 1.72, 13.33], [6.38, 14.35, 5.36], [0.96, 7.9, 7.52], [1.09, 0.6, 15.13], [8.16, 12.7, 2.66], [12.75, 12.07, 2.43], [9.99, 6.11, 4.57], [7.6, 13.69, 14.13], [8.4, 4.51, 6.19], [0.13, 5.37, 2.54], [1.28, 11.94, 1.25], [2.84, 10.21, 11.01], [6.82, 0.25, 0.28], [9.36, 11.97, 0.2], [13.18, 8.78, 11.11], [12.27, 3.51, 1.93], [10.13, 14.6, 3.29], [12.6, 5.64, 5.56], [4.26, 5.88, 8.82], [13.17, 0.04, 4.47], [8.3, 3.69, 11.65], [7.9, 11.72, 11.28], [2.47, 8.02, 1.07], [14.18, 2.35, 5.61], [7.44, 7.77, 2.8], [10.5, 11.72, 12.57], [1.33, 13.91, 10.15], [7.8, 0.82, 9.32], [7.26, 8.84, 10.43], [11.04, 0.13, 0.77], [10.08, 8.43, 14.51], [7.83, 4.78, 14.3], [9.16, 12.61, 8.6], [13.62, 14.23, 8.35], [4.6, 6.93, 13.15], [10.5, 12.92, 5.98], [15.18, 12.8, 6.44], [4.47, 10.73, 14.1], [10.7, 1.49, 7.54], [12.01, 1.12, 10.04], [6.93, 9.25, 6.45], [13.67, 2.25, 13.04], [13.84, 10.43, 5.71], [11.49, 6.15, 15.22], [0.92, 5.13, 6.49], [9.07, 2.17, 4.71], [5.34, 12.99, 9.63], [0.57, 9.78, 13.31], [1.4, 2.01, 6.22], [1.36, 11.22, 8.7], [3.48, 11.98, 5.46], [1.87, 6.14, 10.43], [14.98, 6.13, 12.67], [7.71, 6.19, 9.14]]}}, "density": {"method": "The volume that VASP's r²SCAN+rVV10 gave after the learned potential's quench.", "known_error": "It was about 4% under the measured density in 32 chalcogenide glasses and films.", "g_per_cm3": 4.88}, "thermal_conductivity": {"method": "Calculated by the harmonic theory of Allen and Feldman, in r²SCAN+rVV10 without spin, by our plane-wave PAW DFT code. That relaxed the cell's atoms again at its volume, to 0.003 eV/Å, and found its force constants by perturbation theory, at 300 eV and Γ. They were interpolated to 4×4×4 wavevectors, with the long-ranged forces of the Born charges. A mode's diffusivity sums its couplings to the others by the heat flux, and we gave that sum's delta function a Gaussian's standard deviation of 0.3 meV, which is four spacings of the lower half of the modes. The modes have Bose–Einstein statistics, and the structure is frozen at every temperature. Anharmonicity, the long free paths of sound waves, any electrons' heat and a film's interfaces are left out.", "known_error": "It usually reads low, and it failed its check on changes. For about 35 chalcogenide glasses and films at room temperature, it gave a median of about 0.75 of the measured value, and 0.6 to 1.15 for eight in ten. Most bulk selenides read about 0.7, as did Ge₂Sb₂Te₅, the best-measured film, while one laboratory's films and two Te-rich glasses mostly read high. It followed the changes among bulk Ge–Ga–Se glasses, but among like tellurides it did worse than assuming none. Other temperatures are unchecked, and many such glasses soften or crystallise below 600 K.", "cautions": ["Some of these results are doubtful; see the notes after them."], "at_300_k_w_per_m_k": 0.112, "along_x_y_and_z_at_300_k_w_per_m_k": [0.109, 0.109, 0.118], "by_temperature_w_per_m_k": {"100 K": 0.105, "150 K": 0.109, "200 K": 0.111, "250 K": 0.112, "300 K": 0.112, "400 K": 0.113, "500 K": 0.113, "600 K": 0.113}, "notes_on_the_results": {"cautions": ["In this cell, some interpolated modes away from Γ are imaginary, and are left out."]}}, "dielectric_response": {"method": "Perturbation theory in r²SCAN+rVV10 by our DFT code, on one shifted k-point, with the ions' part from the harmonic modes at Γ. One soft mode can dominate that part in a cell.", "known_error": "These weren't checked against measurements, and defect levels in a quenched cell's gap can inflate them. In 99 chalcogenide cells the electronic constant was a median 6% above that of a method in VASP, and the static one 9%. In this cell, the program warned that the k-points may be too few for this response.", "electronic_dielectric_constant": 12.6, "static_dielectric_constant": 25.7, "mean_born_charges_e": {"Si": 1.92, "Te": -0.45}}, "run_times": ["r²SCAN+rVV10 relaxation, perturbation theory with a field and Allen–Feldman sums in our DFT code (100 atoms): 2,774 s on 16 vCPUs (AMD EPYC)."]}